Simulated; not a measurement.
{"formula": "YAgAs2", "space_group": "P4/nmm", "property": "plasma frequency and Fermi velocity", "method": {"name": "r²SCAN", "program": "The DFT code and BoltzTraP2 26.3.1", "known_error": "In our tests on 28 metals, its plasma frequencies missed the measured ones by 13% in the median and were mostly too high, most of all in the magnets Fe and FeSn, at 1.7 and 2.6 times the measured."}, "notes": ["BoltzTraP2 interpolated the bands from 5355 irreducible k-points. The sums over the Fermi surface are at 300 K, without spin–orbit coupling. The plasma frequency is Drude's, unscreened. All electrons are taken to have one mean free path λ, which isn't calculated. Correlations that make electrons heavier are left out."], "structure": {"origin_choice": 2, "cell": {"a": 3.953, "c": 10.501}, "sites": [["Y", "2c", 0.25, 0.25, 0.2764], ["Ag", "2a", 0.75, 0.25, 0], ["As", "2b", 0.75, 0.25, 0.5], ["As", "2c", 0.25, 0.25, 0.815]], "relaxed_in": "r²SCAN", "starting_structure": "a calculated one from the Open Quantum Materials Database"}, "values": {"plasma_frequency_eV": 5.04, "rms_fermi_velocity_1e5_m_per_s": 10.5, "resistivity_times_mean_free_path_1e-16_ohm_m2": 22.9, "lowest_plasma_frequency_eV": 1.11, "highest_plasma_frequency_eV": 6.12, "resistivity_times_mean_free_path_along_best_axis_1e-16_ohm_m2": 15.7, "resistivity_times_mean_free_path_along_worst_axis_1e-16_ohm_m2": 315}, "ground_state": {"method": "r²SCAN", "program": "dft", "energy_above_hull_meV_per_atom": 49, "magnetic_order": "none"}, "notes_on_the_results": {"notes": ["The plasma frequency is 6.12 eV in the ab plane and 1.11 along c, with a root mean square of 5.04. On their own k-mesh, these sums have 0.18 states per eV and atom at the Fermi level.", "The resistivity times λ is 15.7 × 10⁻¹⁶ Ω m² in the ab plane and 315 along c, with a harmonic mean of 22.9."]}, "run_times": {"this_property": ["r²SCAN single point with band energies, 2 runs (8 atoms, 294 k-points): 12 s (bands at 56 k-points) and 14 s (bands at 140 k-points) on 4 vCPUs (AMD EPYC).", "r²SCAN single point with band energies, 12 runs (8 atoms, 294 k-points): from 6 s (bands at 315 k-points) to 28 s (bands at 1,785 k-points) on 16 vCPUs, summing to 3.1 min.", "BoltzTraP2, band interpolation and Boltzmann transport, 5 runs (8 atoms, 4 bands): from 9 s (140 irreducible k-points) to 42 s (1,956 irreducible k-points) on 4 vCPUs (AMD EPYC), summing to 86 s.", "BoltzTraP2, band interpolation and Boltzmann transport (8 atoms, 4 bands, 5,355 irreducible k-points): 2.4 min on 32 vCPUs (AMD EPYC).", "Together these used 2.2 vCPU-hours."]}}